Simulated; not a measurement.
{"formula": "Sc6Co2Al", "space_group": "Immm", "property": "relaxed structure and formation energy", "method": {"name": "r²SCAN", "program": "dft", "known_error": "On magnetic metals in our tests, it missed measured formation enthalpies by 0.08 eV per atom and volumes by 2% on average. Its competing phases and elements may have used any of our builds. Put on one zero, their energies agreed within 0.13 meV per atom in nine of ten, but about one magnetic run in fifty ended in another state."}, "notes": ["A learned potential took the relaxation's first steps, and DFT finished it. No distortion of lower symmetry was looked for, except any that an order of spins or orbitals brings, so the crystal may be unstable against one.", "The hull is built from a list of measured and predicted phases of these elements, in the same method. Most of those were relaxed by a learned potential and then loosely by DFT, which in a few left the potential's cell as it was.", "In our tests the cohesive energies of 22 transition metals missed by 0.4 eV per atom on average, and a compound carries its elements' errors in proportion.", "The states at the Fermi level are averaged over about 0.1 eV.", "A label such as Sc1 counts that element's sites, in the structure's order.", "The formation energy is relative to hcp Sc (ferromagnetic in r²SCAN, unlike the real metal; the moments lower that metal by about 40 meV per Sc atom), ferromagnetic fcc Co (lower in r²SCAN than its usual form) and fcc Al.", "Our list of phases has no other structure of this formula, so none was compared.", "r²SCAN puts the magnetic metals Cr, Fe and Co too low in energy beside many of their compounds, so one that has been made can seem unstable, most of all where that element is among its competing phases. In our tests, the formation energies of CoSb, Co₂P, Zr₂Co, HfCo₂, FeGe, FeSi and Cr₃Si lay about 0.1 to 0.2 eV per atom above measured ones, but those of Pt's alloys with Cr or Fe (CrPt₃, FePt, FePt₃ and Fe₃Pt) lay about as far below."], "caution": "Some of these results are doubtful; see the notes after them.", "structure": {"cell": {"a": 8.671, "b": 8.832, "c": 9.206}, "sites": [["Sc", "8l", 0, 0.2968, 0.2386], ["Sc", "8m", 0.1926, 0, 0.1758], ["Sc", "8n", 0.2824, 0.3148, 0], ["Co", "4g", 0, 0.1635, 0], ["Co", "4i", 0, 0, 0.3805], ["Al", "2b", 0, 0.5, 0.5], ["Al", "2d", 0.5, 0, 0.5]], "relaxed_in": "r²SCAN", "before_relaxation": {"source": "a calculated one from the Alexandria database", "space_group": "Immm", "cell": {"a": 8.675, "b": 8.791, "c": 9.272}, "sites": [["Sc", "8l", 0, 0.2972, 0.2397], ["Sc", "8m", 0.1946, 0, 0.1764], ["Sc", "8n", 0.2817, 0.3149, 0], ["Co", "4g", 0, 0.1631, 0], ["Co", "4i", 0, 0, 0.3785], ["Al", "2b", 0, 0.5, 0.5], ["Al", "2d", 0.5, 0, 0.5]]}}, "values": {"formation_energy_eV_per_atom": -0.249, "energy_above_hull_meV_per_atom": 13, "cohesive_energy_eV_per_atom": 4.38, "band_gap_eV": 0.0, "states_at_fermi_level_per_eV_per_atom": 0.85, "unenhanced_sommerfeld_coefficient_mJ_per_K2_per_mol_of_atoms": 2.01, "density_g_per_cm3": 3.91, "volume_Å3_per_atom": 19.58, "magnetic_order": "antiferromagnetic", "kind_of_order_is_decided_in_this_method": false, "net_moment_μB_per_formula_unit": 0.0, "dimensions_of_bonding": 3, "is_polar": false, "nearest_neighbours_Å": {"Co–Co": 2.2, "Sc–Co": 2.49, "Sc–Al": 2.84}, "neighbours": {"Sc1": "2 Co at 2.49 and 2.93 Å, 2 Al at 2.84 and 3.00 Å and 9 Sc at 3.16 to 3.59 Å", "Sc2": "3 Co (1 at 2.52 and 2 at 2.74 Å), 1 Al at 3.12 Å and 10 Sc at 3.16 to 3.41 Å", "Sc3": "3 Co (2 at 2.73 and 1 at 2.79 Å), 2 Al at 2.94 and 3.36 Å and 9 Sc at 3.21 to 3.41 Å", "Co1": "8 Sc (2 at 2.49, 4 at 2.74 and 2 at 2.79 Å), 1 Co at 2.89 Å and 1 Al at 2.97 Å", "Co2": "1 Co at 2.20 Å and 8 Sc (2 at 2.52, 4 at 2.73 and 2 at 2.93 Å)", "Al1": "12 Sc (4 at 3.00, 4 at 3.12 and 4 at 3.36 Å) [icosahedron]", "Al2": "8 Sc (4 at 2.84 and 4 at 2.94 Å) and 2 Co at 2.97 Å"}, "lowest_mixture_of_other_formulas": [{"formula": "Sc8CoAl3", "space_group": "P6_3mc", "share_of_atoms": 0.444, "formation_energy_eV_per_atom": -0.345, "structure_is_by_analogy": true}, {"formula": "ScCo", "space_group": "Pm-3m", "share_of_atoms": 0.37, "formation_energy_eV_per_atom": -0.295, "structure_is_from": "the Materials Project"}, {"formula": "Sc", "share_of_atoms": 0.185}], "energy_above_that_mixture_meV_per_atom": 13}, "notes_on_the_results": {"notes": ["The relaxed crystal is itself among the listed phases, one from Alexandria.", "The magnetic order is undecided, since the lowest states are too close to rank with confidence. DFT often gives a metal weak moments that the real one lacks, so this one's may not be real."]}, "run_times": {"relaxation_and_ground_state": ["The learned potential PET-OMat, first guess at the structure, which DFT may not use (18 atoms): 9 s on 4 vCPUs (Intel Xeon).", "r²SCAN single point (18 atoms, 3×3×3 k-mesh, spin-polarised): 3 s on one H100 GPU.", "r²SCAN single point, 10 runs: from 12 s (18 atoms, 5×5×5 k-mesh, light settings) to 20 min (36 atoms, 96 k-points, spin-polarised, light settings) on 4 vCPUs, summing to 36 min.", "r²SCAN single point, 4 runs (36 atoms, spin-polarised): from 55 s (72 k-points, light settings) to 4.4 min (128 k-points) on 16 vCPUs, summing to 8.7 min.", "r²SCAN relaxation (18 atoms, 108 k-points, spin-polarised, 5 steps): 2.6 min on 4 vCPUs (Intel Xeon 6975P-C).", "r²SCAN single point (18 atoms, 5×5×5 k-mesh, spin-polarised, light settings): 4.1 min on 4 vCPUs (Intel Xeon 6975P-C).", "r²SCAN single point with band energies (36 atoms, 128 k-points, bands at 92 k-points, spin-polarised): 5.4 min on 16 vCPUs (AMD EPYC).", "Together these used 6.6 vCPU-hours and 3 s of an H100."]}}